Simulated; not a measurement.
{"series": "Core levels of the products of the adsorption of Ru(EtCp)2 on the close-packed faces of bare metals", "what_changes": "the metal", "about": "These values are gathered from the members' own records, and the series may have further members that aren't given here. A pair of members is compared in the methods that have both. The methods disagree on it if two put it in opposite orders, each by more than any stated margin, and it's otherwise too close to tell if one is within that margin. Signs are counted likewise. A percentage is null where the mean size is within the margin. Agreement between methods doesn't show that they're right.", "quantities": [{"quantity": "Ru 3d5/2 binding energy from the Fermi level, in eV", "methods_and_checks": ["Plane-wave PAW DFT in VASP 6.6.1, as the difference of total energies with and without a core hole, corrected on a surface for the hole's periodic images. Each functional takes the same structure, which r²SCAN+rVV10 in our DFT code relaxed, mostly from a learned potential's proposal. Each element's binding energies are tied to one measured line, so the functionals' agreement on their size shows little, and it's their changes between members that test them. The runs have a frozen core, and on our test molecules r²SCAN's 2p shifts of Al, Si, P and S were on average 6 to 7% larger than all-electron PySCF's, by up to 0.6 eV, and some metals' were off by as large a share or more. A small shift whose initial- and final-state parts nearly cancel can be off by a larger one. A member with unlike atoms of an element gives the sort that its note names. Unless the quantity names an element, that atom can be of another element from one member to the next, as the one that binds comes first. Outside metals each face has its own zero, its vacuum level, so a change of binding energy between faces includes that of their potentials, and spectra wouldn't show it as it stands. Members can differ in their site and coverage, and their own records have the known errors."], "members": [{"member": "bare Ru(0001)", "note": "3d5/2 of Ru in C14H18Ru, bonded to H and 6 C, and to 3 Ru of the surface; its sort is unchecked against measurements", "r²SCAN": 280.04, "RPBE": 280.01, "PBEsol": 279.97}, {"member": "bare Ta(110)", "note": "3d5/2 of Ru in C14H17Ru, bonded to 7 C, and to 3 Ta of the surface; its sort is unchecked against measurements", "r²SCAN": 279.65, "RPBE": 279.65, "PBEsol": 279.64}, {"member": "bare Ir(111)", "note": "3d5/2 of Ru in C14H17Ru, bonded to 6 C, and to 3 Ir of the surface; its sort is unchecked against measurements", "r²SCAN": 279.97, "RPBE": 279.93, "PBEsol": 279.89}], "agreement": {"margin": 0.1, "all methods": {"on_each_member's_sign": {"agree": 3, "disagree": 0}, "on_each_pair's_order": {"agree": 2, "disagree": 0, "too_close_to_tell": 1}}, "RPBE against r²SCAN": {"on_each_member's_sign": {"agree": 3, "disagree": 0}, "on_each_pair's_order": {"agree": 2, "disagree": 0, "too_close_to_tell": 1}, "mean_difference": -0.0233, "mean_absolute_difference_as_percent_of_the_mean_size": 0.0, "mean_absolute_difference_in_changes_between_members_as_percent_of_their_mean_size": 10.3}, "PBEsol against r²SCAN": {"on_each_member's_sign": {"agree": 3, "disagree": 0}, "on_each_pair's_order": {"agree": 2, "disagree": 0, "too_close_to_tell": 1}, "mean_difference": -0.0533, "mean_absolute_difference_as_percent_of_the_mean_size": 0.0, "mean_absolute_difference_in_changes_between_members_as_percent_of_their_mean_size": 17.9}}}, {"quantity": "shift from free Ru(EtCp)2's Ru bonded to 10 C, in eV", "methods_and_checks": ["Plane-wave PAW DFT in VASP 6.6.1, as the difference of total energies with and without a core hole, corrected on a surface for the hole's periodic images. Each functional takes the same structure, which r²SCAN+rVV10 in our DFT code relaxed, mostly from a learned potential's proposal. Each element's binding energies are tied to one measured line, so the functionals' agreement on their size shows little, and it's their changes between members that test them. The runs have a frozen core, and on our test molecules r²SCAN's 2p shifts of Al, Si, P and S were on average 6 to 7% larger than all-electron PySCF's, by up to 0.6 eV, and some metals' were off by as large a share or more. A small shift whose initial- and final-state parts nearly cancel can be off by a larger one. A member with unlike atoms of an element gives the sort that its note names. Unless the quantity names an element, that atom can be of another element from one member to the next, as the one that binds comes first. Outside metals each face has its own zero, its vacuum level, so a change of binding energy between faces includes that of their potentials, and spectra wouldn't show it as it stands. Members can differ in their site and coverage, and their own records have the known errors."], "members": [{"member": "bare Ru(0001)", "note": "3d5/2 of Ru in C14H18Ru, bonded to H and 6 C, and to 3 Ru of the surface; counted from free Ru(EtCp)2's Ru bonded to 10 C; its sort is unchecked against measurements", "r²SCAN": -0.4, "RPBE": -0.49, "PBEsol": -0.29}, {"member": "bare Ta(110)", "note": "3d5/2 of Ru in C14H17Ru, bonded to 7 C, and to 3 Ta of the surface; counted from free Ru(EtCp)2's Ru bonded to 10 C; its sort is unchecked against measurements", "r²SCAN": -0.94, "RPBE": -1.05, "PBEsol": -0.9}, {"member": "bare Ir(111)", "note": "3d5/2 of Ru in C14H17Ru, bonded to 6 C, and to 3 Ir of the surface; counted from free Ru(EtCp)2's Ru bonded to 10 C; its sort is unchecked against measurements", "r²SCAN": 0.05, "RPBE": -0.09, "PBEsol": 0.11}], "agreement": {"margin": 0.1, "all methods": {"on_each_member's_sign": {"agree": 2, "disagree": 0, "too_close_to_tell": 1}, "on_each_pair's_order": {"agree": 3, "disagree": 0}}, "RPBE against r²SCAN": {"on_each_member's_sign": {"agree": 2, "disagree": 0, "too_close_to_tell": 1}, "on_each_pair's_order": {"agree": 3, "disagree": 0}, "mean_difference": -0.113, "mean_absolute_difference_as_percent_of_the_mean_size": 24.5, "mean_absolute_difference_in_changes_between_members_as_percent_of_their_mean_size": 5.1}, "PBEsol against r²SCAN": {"on_each_member's_sign": {"agree": 2, "disagree": 0, "too_close_to_tell": 1}, "on_each_pair's_order": {"agree": 3, "disagree": 0}, "mean_difference": 0.07, "mean_absolute_difference_as_percent_of_the_mean_size": 15.1, "mean_absolute_difference_in_changes_between_members_as_percent_of_their_mean_size": 7.1}}}, {"quantity": "C 1s binding energy from the Fermi level, in eV", "methods_and_checks": ["Plane-wave PAW DFT in VASP 6.6.1, as the difference of total energies with and without a core hole, corrected on a surface for the hole's periodic images. Each functional takes the same structure, which r²SCAN+rVV10 in our DFT code relaxed, mostly from a learned potential's proposal. Each element's binding energies are tied to one measured line, so the functionals' agreement on their size shows little, and it's their changes between members that test them. The runs have a frozen core, and on our test molecules r²SCAN's 2p shifts of Al, Si, P and S were on average 6 to 7% larger than all-electron PySCF's, by up to 0.6 eV, and some metals' were off by as large a share or more. A small shift whose initial- and final-state parts nearly cancel can be off by a larger one. A member with unlike atoms of an element gives the sort that its note names. Unless the quantity names an element, that atom can be of another element from one member to the next, as the one that binds comes first. Outside metals each face has its own zero, its vacuum level, so a change of binding energy between faces includes that of their potentials, and spectra wouldn't show it as it stands. Members can differ in their site and coverage, and their own records have the known errors."], "members": [{"member": "bare Ru(0001)", "note": "1s of C in C14H18Ru, bonded to 2 C and Ru, and to Ru of the surface; its sort is unchecked against measurements", "r²SCAN": 283.76, "RPBE": 283.84, "PBEsol": 284.02}, {"member": "bare Ta(110)", "note": "1s of C in C14H17Ru, bonded to 2 C, and to 3 Ta of the surface; its sort is unchecked against measurements", "r²SCAN": 283.91, "RPBE": 283.98, "PBEsol": 284.17}, {"member": "bare Ir(111)", "note": "1s of C in C14H17Ru, bonded to C and Ru, and to 3 Ir of the surface; its sort is unchecked against measurements", "r²SCAN": 284.17, "RPBE": 284.24, "PBEsol": 284.44}], "agreement": {"margin": 0.1, "all methods": {"on_each_member's_sign": {"agree": 3, "disagree": 0}, "on_each_pair's_order": {"agree": 3, "disagree": 0}}, "RPBE against r²SCAN": {"on_each_member's_sign": {"agree": 3, "disagree": 0}, "on_each_pair's_order": {"agree": 3, "disagree": 0}, "mean_difference": 0.0733, "mean_absolute_difference_as_percent_of_the_mean_size": 0.0, "mean_absolute_difference_in_changes_between_members_as_percent_of_their_mean_size": 2.4}, "PBEsol against r²SCAN": {"on_each_member's_sign": {"agree": 3, "disagree": 0}, "on_each_pair's_order": {"agree": 3, "disagree": 0}, "mean_difference": 0.263, "mean_absolute_difference_as_percent_of_the_mean_size": 0.1, "mean_absolute_difference_in_changes_between_members_as_percent_of_their_mean_size": 2.4}}}, {"quantity": "shift from free Ru(EtCp)2's C bonded to H, 2 C and Ru, in eV", "methods_and_checks": ["Plane-wave PAW DFT in VASP 6.6.1, as the difference of total energies with and without a core hole, corrected on a surface for the hole's periodic images. Each functional takes the same structure, which r²SCAN+rVV10 in our DFT code relaxed, mostly from a learned potential's proposal. Each element's binding energies are tied to one measured line, so the functionals' agreement on their size shows little, and it's their changes between members that test them. The runs have a frozen core, and on our test molecules r²SCAN's 2p shifts of Al, Si, P and S were on average 6 to 7% larger than all-electron PySCF's, by up to 0.6 eV, and some metals' were off by as large a share or more. A small shift whose initial- and final-state parts nearly cancel can be off by a larger one. A member with unlike atoms of an element gives the sort that its note names. Unless the quantity names an element, that atom can be of another element from one member to the next, as the one that binds comes first. Outside metals each face has its own zero, its vacuum level, so a change of binding energy between faces includes that of their potentials, and spectra wouldn't show it as it stands. Members can differ in their site and coverage, and their own records have the known errors."], "members": [{"member": "bare Ru(0001)", "note": "1s of C in C14H18Ru, bonded to 2 C and Ru, and to Ru of the surface; counted from free Ru(EtCp)2's C bonded to H, 2 C and Ru (the mean of 4 such atoms, at 289.87 eV in r²SCAN); its sort is unchecked against measurements", "r²SCAN": -1.06, "RPBE": -1.09, "PBEsol": -0.8}, {"member": "bare Ta(110)", "note": "1s of C in C14H17Ru, bonded to 2 C, and to 3 Ta of the surface; counted from free Ru(EtCp)2's C bonded to H, 2 C and Ru (the mean of 4 such atoms, at 289.87 eV in r²SCAN); its sort is unchecked against measurements", "r²SCAN": -1.06, "RPBE": -1.16, "PBEsol": -0.95}, {"member": "bare Ir(111)", "note": "1s of C in C14H17Ru, bonded to C and Ru, and to 3 Ir of the surface; counted from free Ru(EtCp)2's C bonded to H, 2 C and Ru (the mean of 4 such atoms, at 289.87 eV in r²SCAN); its sort is unchecked against measurements", "r²SCAN": -0.14, "RPBE": -0.21, "PBEsol": 0.09}], "agreement": {"margin": 0.1, "all methods": {"on_each_member's_sign": {"agree": 2, "disagree": 0, "too_close_to_tell": 1}, "on_each_pair's_order": {"agree": 2, "disagree": 0, "too_close_to_tell": 1}}, "RPBE against r²SCAN": {"on_each_member's_sign": {"agree": 3, "disagree": 0}, "on_each_pair's_order": {"agree": 2, "disagree": 0, "too_close_to_tell": 1}, "mean_difference": -0.0667, "mean_absolute_difference_as_percent_of_the_mean_size": 8.8, "mean_absolute_difference_in_changes_between_members_as_percent_of_their_mean_size": 7.6}, "PBEsol against r²SCAN": {"on_each_member's_sign": {"agree": 2, "disagree": 0, "too_close_to_tell": 1}, "on_each_pair's_order": {"agree": 2, "disagree": 0, "too_close_to_tell": 1}, "mean_difference": 0.2, "mean_absolute_difference_as_percent_of_the_mean_size": 26.5, "mean_absolute_difference_in_changes_between_members_as_percent_of_their_mean_size": 16.3}}}, {"quantity": "shift from free Ru(EtCp)2's C bonded to 3 C and Ru, in eV", "methods_and_checks": ["Plane-wave PAW DFT in VASP 6.6.1, as the difference of total energies with and without a core hole, corrected on a surface for the hole's periodic images. Each functional takes the same structure, which r²SCAN+rVV10 in our DFT code relaxed, mostly from a learned potential's proposal. Each element's binding energies are tied to one measured line, so the functionals' agreement on their size shows little, and it's their changes between members that test them. The runs have a frozen core, and on our test molecules r²SCAN's 2p shifts of Al, Si, P and S were on average 6 to 7% larger than all-electron PySCF's, by up to 0.6 eV, and some metals' were off by as large a share or more. A small shift whose initial- and final-state parts nearly cancel can be off by a larger one. A member with unlike atoms of an element gives the sort that its note names. Unless the quantity names an element, that atom can be of another element from one member to the next, as the one that binds comes first. Outside metals each face has its own zero, its vacuum level, so a change of binding energy between faces includes that of their potentials, and spectra wouldn't show it as it stands. Members can differ in their site and coverage, and their own records have the known errors."], "members": [{"member": "bare Ru(0001)", "note": "1s of C in C14H18Ru, bonded to 3 C and Ru; counted from free Ru(EtCp)2's C bonded to 3 C and Ru; its own record has a doubt; its sort is unchecked against measurements", "r²SCAN": -0.24, "RPBE": -0.35, "PBEsol": -0.17}, {"member": "bare Ta(110)", "note": "1s of C in C14H17Ru, bonded to 3 C and Ru; counted from free Ru(EtCp)2's C bonded to 3 C and Ru; its sort is unchecked against measurements", "r²SCAN": -0.5, "RPBE": -0.69, "PBEsol": -0.57}, {"member": "bare Ir(111)", "note": "1s of C in C14H17Ru, bonded to 3 C, and to Ir of the surface; counted from free Ru(EtCp)2's C bonded to 3 C and Ru; its sort is unchecked against measurements", "r²SCAN": -0.06, "RPBE": -0.17, "PBEsol": 0.02}], "agreement": {"margin": 0.1, "all methods": {"on_each_member's_sign": {"agree": 2, "disagree": 0, "too_close_to_tell": 1}, "on_each_pair's_order": {"agree": 3, "disagree": 0}}, "RPBE against r²SCAN": {"on_each_member's_sign": {"agree": 2, "disagree": 0, "too_close_to_tell": 1}, "on_each_pair's_order": {"agree": 3, "disagree": 0}, "mean_difference": -0.137, "mean_absolute_difference_as_percent_of_the_mean_size": 51.2, "mean_absolute_difference_in_changes_between_members_as_percent_of_their_mean_size": 18.2}, "PBEsol against r²SCAN": {"on_each_member's_sign": {"agree": 2, "disagree": 0, "too_close_to_tell": 1}, "on_each_pair's_order": {"agree": 3, "disagree": 0}, "mean_difference": 0.0267, "mean_absolute_difference_as_percent_of_the_mean_size": 27.5, "mean_absolute_difference_in_changes_between_members_as_percent_of_their_mean_size": 34.1}}}, {"quantity": "shift from free Ru(EtCp)2's C bonded to 2 H and 2 C, in eV", "methods_and_checks": ["Plane-wave PAW DFT in VASP 6.6.1, as the difference of total energies with and without a core hole, corrected on a surface for the hole's periodic images. Each functional takes the same structure, which r²SCAN+rVV10 in our DFT code relaxed, mostly from a learned potential's proposal. Each element's binding energies are tied to one measured line, so the functionals' agreement on their size shows little, and it's their changes between members that test them. The runs have a frozen core, and on our test molecules r²SCAN's 2p shifts of Al, Si, P and S were on average 6 to 7% larger than all-electron PySCF's, by up to 0.6 eV, and some metals' were off by as large a share or more. A small shift whose initial- and final-state parts nearly cancel can be off by a larger one. A member with unlike atoms of an element gives the sort that its note names. Unless the quantity names an element, that atom can be of another element from one member to the next, as the one that binds comes first. Outside metals each face has its own zero, its vacuum level, so a change of binding energy between faces includes that of their potentials, and spectra wouldn't show it as it stands. Members can differ in their site and coverage, and their own records have the known errors."], "members": [{"member": "bare Ru(0001)", "note": "1s of C in C14H18Ru, bonded to 2 H and 2 C; counted from free Ru(EtCp)2's C bonded to 2 H and 2 C; its own record has a doubt; its sort is unchecked against measurements. With a hole in every cell the work function is under 2 eV, so the species probably draws too many electrons.", "r²SCAN": 0.2, "RPBE": 0.15, "PBEsol": 0.26}, {"member": "bare Ta(110)", "note": "1s of C in C14H17Ru, bonded to 2 H and 2 C; counted from free Ru(EtCp)2's C bonded to 2 H and 2 C; its own record has a doubt; its sort is unchecked against measurements", "r²SCAN": -0.28, "RPBE": -0.44, "PBEsol": -0.32}], "agreement": {"margin": 0.1, "all methods": {"on_each_member's_sign": {"agree": 2, "disagree": 0}, "on_each_pair's_order": {"agree": 1, "disagree": 0}}, "RPBE against r²SCAN": {"on_each_member's_sign": {"agree": 2, "disagree": 0}, "on_each_pair's_order": {"agree": 1, "disagree": 0}, "mean_difference": -0.105, "mean_absolute_difference_as_percent_of_the_mean_size": 43.8, "mean_absolute_difference_in_changes_between_members_as_percent_of_their_mean_size": 22.9}, "PBEsol against r²SCAN": {"on_each_member's_sign": {"agree": 2, "disagree": 0}, "on_each_pair's_order": {"agree": 1, "disagree": 0}, "mean_difference": 0.01, "mean_absolute_difference_as_percent_of_the_mean_size": 20.8, "mean_absolute_difference_in_changes_between_members_as_percent_of_their_mean_size": 20.8}}}, {"quantity": "shift from free Ru(EtCp)2's C bonded to 3 H and C, in eV", "methods_and_checks": ["Plane-wave PAW DFT in VASP 6.6.1, as the difference of total energies with and without a core hole, corrected on a surface for the hole's periodic images. Each functional takes the same structure, which r²SCAN+rVV10 in our DFT code relaxed, mostly from a learned potential's proposal. Each element's binding energies are tied to one measured line, so the functionals' agreement on their size shows little, and it's their changes between members that test them. The runs have a frozen core, and on our test molecules r²SCAN's 2p shifts of Al, Si, P and S were on average 6 to 7% larger than all-electron PySCF's, by up to 0.6 eV, and some metals' were off by as large a share or more. A small shift whose initial- and final-state parts nearly cancel can be off by a larger one. A member with unlike atoms of an element gives the sort that its note names. Unless the quantity names an element, that atom can be of another element from one member to the next, as the one that binds comes first. Outside metals each face has its own zero, its vacuum level, so a change of binding energy between faces includes that of their potentials, and spectra wouldn't show it as it stands. Members can differ in their site and coverage, and their own records have the known errors."], "members": [{"member": "bare Ru(0001)", "note": "1s of C in C14H18Ru, bonded to 3 H and C; counted from free Ru(EtCp)2's C bonded to 3 H and C; its own record has a doubt; its sort is unchecked against measurements. With a hole in every cell the work function is under 2 eV, so the species probably draws too many electrons.", "r²SCAN": 0.17, "RPBE": 0.12, "PBEsol": 0.25}, {"member": "bare Ir(111)", "note": "1s of C in C14H17Ru, bonded to 3 H and C; the mean of 1 at -0.42 and 1 at 0.63 in r²SCAN; counted from free Ru(EtCp)2's C bonded to 3 H and C; its own record has a doubt; its sort is unchecked against measurements. With a hole in every cell the work function is under 2 eV, so the species probably draws too many electrons.", "r²SCAN": 0.11, "RPBE": 0.02, "PBEsol": 0.15}], "agreement": {"margin": 0.1, "all methods": {"on_each_member's_sign": {"agree": 1, "disagree": 0, "too_close_to_tell": 1}, "on_each_pair's_order": {"agree": 0, "disagree": 0, "too_close_to_tell": 1}}, "RPBE against r²SCAN": {"on_each_member's_sign": {"agree": 1, "disagree": 0, "too_close_to_tell": 1}, "on_each_pair's_order": {"agree": 0, "disagree": 0, "too_close_to_tell": 1}, "mean_difference": -0.07, "mean_absolute_difference_as_percent_of_the_mean_size": 50.0, "mean_absolute_difference_in_changes_between_members_as_percent_of_their_mean_size": null}, "PBEsol against r²SCAN": {"on_each_member's_sign": {"agree": 2, "disagree": 0}, "on_each_pair's_order": {"agree": 0, "disagree": 0, "too_close_to_tell": 1}, "mean_difference": 0.06, "mean_absolute_difference_as_percent_of_the_mean_size": 42.9, "mean_absolute_difference_in_changes_between_members_as_percent_of_their_mean_size": null}}}, {"quantity": "shift from the substrate's own line, of a surface atom that the species has changed, in eV", "methods_and_checks": ["Plane-wave PAW DFT in VASP 6.6.1, as the difference of total energies with and without a core hole, corrected on a surface for the hole's periodic images. Each functional takes the same structure, which r²SCAN+rVV10 in our DFT code relaxed, mostly from a learned potential's proposal. Each element's binding energies are tied to one measured line, so the functionals' agreement on their size shows little, and it's their changes between members that test them. The runs have a frozen core, and on our test molecules r²SCAN's 2p shifts of Al, Si, P and S were on average 6 to 7% larger than all-electron PySCF's, by up to 0.6 eV, and some metals' were off by as large a share or more. A small shift whose initial- and final-state parts nearly cancel can be off by a larger one. A member with unlike atoms of an element gives the sort that its note names. Unless the quantity names an element, that atom can be of another element from one member to the next, as the one that binds comes first. Outside metals each face has its own zero, its vacuum level, so a change of binding energy between faces includes that of their potentials, and spectra wouldn't show it as it stands. Members can differ in their site and coverage, and their own records have the known errors."], "members": [{"member": "bare Ru(0001)", "note": "3d5/2 of surface Ru bonded to 9 Ru, and to C and Ru of the species; its sort is unchecked against measurements", "r²SCAN": -0.23, "RPBE": -0.21, "PBEsol": -0.2}, {"member": "bare Ta(110)", "note": "4f7/2 of surface Ta bonded to 10 Ta, and to 3 C and Ru of the species; its sort is unchecked against measurements", "r²SCAN": 0.68, "RPBE": 0.63, "PBEsol": 0.62}, {"member": "bare Ir(111)", "note": "4f7/2 of surface Ir bonded to 9 Ir, and to 2 C of the species; its sort is unchecked against measurements", "r²SCAN": -0.17, "RPBE": -0.16, "PBEsol": -0.17}], "agreement": {"margin": 0.1, "all methods": {"on_each_member's_sign": {"agree": 3, "disagree": 0}, "on_each_pair's_order": {"agree": 2, "disagree": 0, "too_close_to_tell": 1}}, "RPBE against r²SCAN": {"on_each_member's_sign": {"agree": 3, "disagree": 0}, "on_each_pair's_order": {"agree": 2, "disagree": 0, "too_close_to_tell": 1}, "mean_difference": -0.00667, "mean_absolute_difference_as_percent_of_the_mean_size": 7.4, "mean_absolute_difference_in_changes_between_members_as_percent_of_their_mean_size": 7.7}, "PBEsol against r²SCAN": {"on_each_member's_sign": {"agree": 3, "disagree": 0}, "on_each_pair's_order": {"agree": 2, "disagree": 0, "too_close_to_tell": 1}, "mean_difference": -0.01, "mean_absolute_difference_as_percent_of_the_mean_size": 8.3, "mean_absolute_difference_in_changes_between_members_as_percent_of_their_mean_size": 9.9}}}]}